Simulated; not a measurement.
{"formula": "Tl2InGaI4", "space_group": "P2/m", "property": "orbital make-up of the electronic states", "method": {"name": "r²SCAN+rVV10, with Löwdin's projections of the states", "program": "our DFT code", "known_error": "In our tests on 61 crystals, our DFT code and VASP agreed within 0.05 eV on a centre and 1 point on a share nine times in ten, but another choice of orbitals often changes a share by 10 to 60% of itself, and typically moves a centre by 0.1 eV, or by 0.3 for an early metal's d and 0.7 for a metal's p."}, "notes": ["Our DFT code projects the states on free atoms' orbitals, made orthogonal by Löwdin's method, and our own script averages over energy, so counts and shares are approximate.", "A shell's centre is the mean energy of the middle 80% of its filled states, over all its element's atoms, and its marks are the means around their 10% and 90% points. Its count includes its share of the bonds, so a formally empty shell has one too.", "Energies are from the valence-band top, and states are counted down to −17 eV. A shell may have gaps between its marks, so its centre is a mean and needn't be a level. Weight in a distant band can pull a mark far out, and the centre too.", "The shares of the highest filled and the lowest empty state are means over any states that are degenerate with them. Those within 0.3 eV can differ, since a flatter band nearby can outweigh that state.", "The rest of the states lies in shells that aren't named, such as most elements' outer s, or in no orbital, as between the atoms.", "These states are calculated without spin–orbit coupling, which would split I 5p, In 5p and Tl 6p.", "The remaining notes are on the crystal's structure and ground state.", "Without spin–orbit coupling, the gap in r²SCAN+rVV10 of a halide of Tl or Pb is typically about 10% too narrow.", "With spin–orbit coupling a gap in r²SCAN+rVV10 is usually too narrow, so it needn't be nearer the real one than the gap without."], "structure": {"cell": {"a": 8.372, "b": 4.814, "c": 8.371, "beta": 109.32}, "sites": [["Tl", "1a", 0, 0, 0], ["Tl", "1e", 0.5, 0.5, 0], ["In", "1f", 0, 0.5, 0.5], ["Ga", "1g", 0.5, 0, 0.5], ["I", "2m", 0.2547, 0, 0.7408], ["I", "2n", 0.2621, 0.5, 0.2643]], "relaxed_in": "r²SCAN+rVV10", "starting_structure": "a calculated one from the Alexandria database"}, "values": {"filled_shells": {"Tl 6s": {"electrons_per_atom": 2.0, "centre_eV": -5.02, "lower_mark_eV": -6.0, "upper_mark_eV": -1.5}, "Tl 6p": {"electrons_per_atom": 1.0, "centre_eV": null, "lower_mark_eV": null, "upper_mark_eV": -1.4}, "In 5s": {"electrons_per_atom": 1.9, "centre_eV": -3.13, "lower_mark_eV": -5.1, "upper_mark_eV": -0.6}, "In 5p": {"electrons_per_atom": 1.0, "centre_eV": null, "lower_mark_eV": null, "upper_mark_eV": -2.0}, "Ga 4s": {"electrons_per_atom": 2.0, "centre_eV": -4.18, "lower_mark_eV": -5.8, "upper_mark_eV": -1.1}, "Ga 4p": {"electrons_per_atom": 1.0, "centre_eV": null, "lower_mark_eV": null, "upper_mark_eV": -2.1}, "I 5p": {"electrons_per_atom": 5.2, "centre_eV": -2.63, "lower_mark_eV": -4.7, "upper_mark_eV": -1.3}}, "shares_within_0.3_eV_of_the_valence_band_top_percent": {"I 5p": 51, "In 5s": 31, "Tl 6s": 12, "Tl 6p": 3, "In 5p": 1, "the rest": 2}, "shares_within_0.3_eV_of_the_conduction_band_bottom_percent": {"Tl 6p": 41, "Ga 4p": 23, "In 5p": 15, "I 5p": 3, "the rest": 16}, "shares_of_the_highest_filled_state_percent": {"I 5p": 54, "In 5s": 31, "Tl 6s": 14, "the rest": 1}, "shares_of_the_lowest_empty_state_percent": {"Tl 6p": 46, "Ga 4p": 25, "In 5p": 11, "the rest": 17}}, "ground_state": {"method": "r²SCAN+rVV10", "program": "our DFT code", "energy_above_hull_meV_per_atom": 76, "magnetic_order": "none"}, "notes_on_the_results": {"notes": ["Part of Tl 6p lies far down, among the s bands, which pull its lower mark down to −12.9 eV, and can pull its centre too, which comes out at −4.25 eV, so neither is given as a value.", "Part of In 5p lies far down, among the s bands, which pull its lower mark down to −12.9 eV, and can pull its centre too, which comes out at −4.30 eV, so neither is given as a value.", "Part of Ga 4p lies far down, among the s bands, which pull its lower mark down to −12.9 eV, and can pull its centre too, which comes out at −4.10 eV, so neither is given as a value."]}, "run_times": {"this_property": ["Our DFT code, r²SCAN+rVV10 single point with density of states (8 atoms, 80 k-points, 588-point k-mesh for the density of states): 58 s on 16 vCPUs (Intel Xeon)."]}}